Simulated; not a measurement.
{"formula": "Ca2AlTaO6", "space_group": "P2_1/c", "property": "the electronic and static permittivities, Born charges and optical vibrations at Γ", "method": {"name": "the dielectric response, starting from the crystal as relaxed in BLYP", "program": "our DFT code", "run_in": "BLYP", "as_run": ["Our DFT code calculated the response to a field and the vibrations at Γ by perturbation theory in BLYP, for the relaxed crystal."], "by_quantity": ["birefringence: BLYP, of the electrons alone, at long wavelengths; in size", "refractive index: BLYP, of the electrons alone, at long wavelengths"], "in_general": "Perturbation theory gives the electronic permittivity and, except in most magnets, the Born charges. Where it can't take the ground state's functional, another stands in. Harmonic vibrations give the ions' part. Against measurements, r²SCAN's electronic permittivity was typically 5% off (HSE06's 2%), at worst 31% high or 66% low, and the top frequency 3%. Across 120 crystals, r²SCAN's static permittivity was typically 4% off below 20, and 21% above. Our DFT code gives the electrons' response and force constants. A repeat uses VASP. Our own scripts take slopes where runs give only forces or Berry phases, impose symmetry and sum rules, find the modes, and apply Gonze and Lee's formulas."}, "notes": ["Our DFT code calculated the response to a field and the vibrations at Γ by perturbation theory in BLYP, for the relaxed crystal."], "structure": {"cell": {"a": 5.44, "b": 5.521, "c": 9.442, "beta": 125.04}, "sites": [["Ca", "4e", 0.2408, 0.0379, 0.7489], ["Al", "2a", 0, 0, 0], ["Ta", "2d", 0.5, 0, 0.5], ["O", "4e", 0.1687, 0.2163, 0.4613], ["O", "4e", 0.2442, 0.709, 0.4603], ["O", "4e", 0.3206, 0.0187, 0.2456]], "relaxed_in": "BLYP", "starting_structure": "a calculated one from the Open Quantum Materials Database"}, "values": {"electronic_permittivity": 4.24, "static_permittivity": 26.1, "refractive_index": 2.058, "birefringence": 0.017, "lowest_optical_vibration_at_Γ_in_cm⁻¹": 99, "highest_vibration_at_Γ_without_the_longitudinal_shift_in_cm⁻¹": 789, "highest_vibration_at_Γ_with_the_longitudinal_shift_in_cm⁻¹": 789}, "notes_on_the_results": {"notes": ["Electronic permittivity ε∞, with the ions held: 4.23 along b, and from 4.20 to 4.27 in the plane of a and c, with a mean of 4.24. Well below the gap and above the vibrations, the mean gives a refractive index of 2.058, and the birefringence is 0.017.", "Born charges in e, as means over directions: Ca +2.48, Al +3.91, Ta +6.01, O1 −2.47 (principal values −3.70, −1.87 and −1.85), O2 −2.49 (principal values −3.79, −1.86 and −1.81), O3 −2.48 (principal values −3.73, −1.95 and −1.76).", "Static permittivity, with the ions free and the cell held: 26.2 along b, and from 24.5 to 27.6 in the plane of a and c, with a mean of 26.1. Of the 21.9 that the ions add to the mean, 3.46 comes from the vibration at 253 cm⁻¹ (kinetic energy 58% O and 32% Ta), 3.09 from that at 262 cm⁻¹ (64% O and 27% Ta) and 2.93 from that at 252 cm⁻¹ (59% O and 29% Ta). The lowest vibration that adds 0.1 or more is at 103 cm⁻¹ (68% Ta and 24% Ca), and adds 0.14. The polar vibrations' mean frequency, weighted by what each adds and taken over inverse squares, is 222 cm⁻¹.", "Optical vibrations at Γ, without the longitudinal shift, run from 99 to 789 cm⁻¹, and number 57. The lowest one's kinetic energy is 68% Ta, 20% Ca and 10% O, and the highest one's 100% O. With the field that a long polar wave brings, the polar vibrations reach 732 cm⁻¹ at most, so the highest frequency is still the 789 of one that isn't polar."]}, "run_times": {"this_calculation": ["Our DFT code, BLYP DFPT Γ-point phonons, permittivity and Born charges with their ground state (20 atoms, 36 k-points, further k-points of its own for the field's response): 20 s on 16 vCPUs (AMD EPYC)."]}}